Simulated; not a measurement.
{"formula": "Ba2SrThTe7", "space_group": "Imm2", "property": "orbital make-up of the electronic states", "method": {"name": "r²SCAN+rVV10, with Löwdin's projections of the states", "program": "our DFT code", "known_error": "In our tests on 61 crystals, our DFT code and VASP agreed within 0.05 eV on a centre and 1 point on a share nine times in ten, but another choice of orbitals often changes a share by 10 to 60% of itself, and typically moves a centre by 0.1 eV, or by 0.3 for an early metal's d and 0.7 for a metal's p."}, "notes": ["Our DFT code projects the states on free atoms' orbitals, made orthogonal by Löwdin's method, and our own script averages over energy, so counts and shares are approximate.", "A shell's centre is the mean energy of the middle 80% of its filled states, over all its element's atoms, and its marks are the means around their 10% and 90% points. Its count includes its share of the bonds, so a formally empty shell has one too.", "Energies are from the valence-band top, and states are counted down to −12 eV, or −17 for Ba 5p, Th 6d, Te 5s and Te 5p. A shell may have gaps between its marks, so its centre is a mean and needn't be a level. Weight in a distant band can pull a mark far out, and the centre too.", "The shares of the highest filled and the lowest empty state are means over any states that are degenerate with them. Those within 0.3 eV can differ, since a flatter band nearby can outweigh that state.", "In reality the 5f states of Th are much changed by spin–orbit coupling and by correlation, which are left out, so their figures are only a rough guide.", "The rest of the states lies in shells that aren't named, such as most elements' outer s, or in no orbital, as between the atoms. Most metals' empty p shells aren't projected on, so their neighbours' counts and shares take in part of that weight.", "The empty d shells of Ba and Sr are projected on for the shares, and not for the counts.", "The d shells of Ba, Sr and Th are wide enough to take in part of the neighbours' states, so their weight in the filled states can be too high.", "The f shell of Th is empty in the free atom, so its count is mixed in from other states, and its weight in the filled states depends much on the projection.", "The remaining notes are on the crystal's structure and ground state.", "The ground state's two gaps alone don't show whether spin–orbit coupling has inverted the bands."], "caution": "The crystal's structure or ground state is in some doubt; see the notes after the results.", "values": {"filled_shells": {"Ba 5p": {"electrons_per_atom": 6.0, "centre_eV": -13.0, "lower_mark_eV": -13.2, "upper_mark_eV": -12.4}, "Th 6d": {"electrons_per_atom": 2.5, "centre_eV": null, "lower_mark_eV": null, "upper_mark_eV": -1.1}, "Th 5f": {"electrons_per_atom": 0.6, "centre_eV": -1.16, "lower_mark_eV": -3.9, "upper_mark_eV": -0.3}, "Te 5s": {"electrons_per_atom": 1.8, "centre_eV": -10.33, "lower_mark_eV": -12.2, "upper_mark_eV": -8.7}, "Te 5p": {"electrons_per_atom": 4.7, "centre_eV": -1.92, "lower_mark_eV": -3.8, "upper_mark_eV": -0.5}}, "shares_within_0.3_eV_of_the_valence_band_top_percent": {"Te 5p": 84, "Ba 5d": 7, "Th 5f": 3, "Th 6d": 2, "Sr 4d": 2, "the rest": 2}, "shares_within_0.3_eV_of_the_conduction_band_bottom_percent": {"Te 5p": 84, "Te 5s": 6, "Sr 4d": 3, "Ba 5d": 2, "Th 6d": 1, "the rest": 3}, "shares_of_the_highest_filled_state_percent": {"Te 5p": 86, "Th 5f": 6, "Ba 5d": 4, "Th 6d": 2, "Sr 4d": 1, "the rest": 1}, "shares_of_the_lowest_empty_state_percent": {"Te 5p": 80, "Te 5s": 7, "Sr 4d": 6, "Ba 5d": 3, "Th 6d": 1, "the rest": 3}}, "structure": {"cell": {"a": 6.218, "b": 13.187, "c": 10.028}, "sites": [["Ba", "4d", 0, 0.2606, 0], ["Sr", "2a", 0, 0, 0.2867], ["Th", "2b", 0, 0.5, 0.3846], ["Te", "2a", 0, 0, 0.9483], ["Te", "4c", 0.2759, 0, 0.5891], ["Te", "4d", 0, 0.2614, 0.3436], ["Te", "4d", 0, 0.3957, 0.6801]], "relaxed_in": "r²SCAN+rVV10", "starting_structure": "a calculated one, made by putting other elements into a structure from the Materials Project or the Crystallography Open Database and relaxing it with the learned potential PET-OMat"}, "ground_state": {"method": "r²SCAN+rVV10", "program": "our DFT code", "energy_above_hull_meV_per_atom": 52, "magnetic_order": "none"}, "notes_on_the_results": {"notes": ["Part of Th 6d lies far down, among the s bands, which pull its lower mark down to −10.0 eV, and can pull its centre too, which comes out at −3.05 eV, so neither is given as a value.", "The highest energy at which Ba 5p holds most of the states is −12.88 eV, and the next band begins 0.55 eV above that.", "These states are calculated without spin–orbit coupling, which would split Ba 5p, Te 5p, Th 5f and Th 6d, and could mix or swap the make-up of the band edges.", "The remaining notes are on the crystal's structure and ground state.", "In r²SCAN+rVV10, a gap as narrow as this crystal's is often half the real one, or less."]}, "run_times": {"this_property": ["Our DFT code, r²SCAN+rVV10 single point with density of states, 2 runs (11 atoms, 6×6×6 k-mesh, 11×11×11 k-mesh for the density of states): 69 s to 3.1 min each on 16 vCPUs.", "Of these, the runs added for the analysis of the shells (methods run: r²SCAN+rVV10) used 50 vCPU-minutes.", "Of these, the runs added for the analysis of the band edges (methods run: r²SCAN+rVV10) used 18 vCPU-minutes.", "A calculation may also rest on runs that weren't added for it."]}}